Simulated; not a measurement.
{"title": "an adsorbed NbO taking F from the terrace, and leaving as NbOF, on Nb(110) with 9 F on the cell's terrace", "sort": "a metal adatom's uptake of a ligand, and its desorption", "process": "chemical etching, by neutral molecules or atoms in a vacuum, with no ions, light or solvent", "equation": "*NbO + *F → NbOF(g)", "notation": "A star marks an atom or group that is bound to the metal, and (g) one molecule in the gas. The adatom is written with every ligand that touches it, whether or not that also touches the terrace.", "surface": "Nb(110), with one Nb adatom as *NbO, and 9 further F on the terrace in each cell (7.3 per nm²). A learned potential relaxed 240 arrangements, and DFT 3 of the lowest that have just those ligands on the adatom, a further F near it and a whole terrace. The lowest that kept those ligands and the terrace in DFT began the search for paths. But the energies count from a form that r²SCAN+rVV10 puts about 0.32 eV lower. It came from a later check, which compared the minima that DFT had already met with any new ones that a learned potential proposed and DFT relaxed, with the further F at any distance. Another may be lower still.", "series": [{"series": "A metal's adatom takes a ligand from the terrace and desorbs (the element that it takes: F; the atoms of that element that it already has: 0; its other ligands, which are O atoms: 1; the atoms of that element on the cell's terrace: 9)", "what_changes": "the metal and its face", "here": "Nb on Nb(110)"}, {"series": "A metal's adatom takes a ligand from the terrace and desorbs (the metal and its face: Nb on Nb(110); the element that it takes: F; its other ligands, which are O atoms: 1; the atoms of that element on the cell's terrace: 9)", "what_changes": "the atoms of that element that it already has", "here": 0}, {"series": "A metal's adatom takes a ligand from the terrace and desorbs (the metal and its face: Nb on Nb(110); the element that it takes: F; the atoms of that element that it already has: 0; its other ligands, which are O atoms: 1)", "what_changes": "the atoms of that element on the cell's terrace", "here": 9}], "method": {"slab": "The slab was cut from the bulk crystal, with 4 atomic layers. The lowest 2 are held at the bulk's places. For this record DFT relaxed all but the 32 held atoms of the slab's 75 (Nb₆₅OF₉), in a periodic cell of 11.41 by 11.41 Å at 109° (1.23 nm²) that is 22.5 Å high.", "dft": "Plane-wave PAW DFT, with a cutoff of 570 eV (around which the plane waves fade out), a 3×3 mesh of k-points centred on Γ, Gaussian smearing of 0.2 eV and a dipole correction. Each gas is one molecule in a box, at the same cutoff. Structures were converged on r²SCAN+rVV10's own forces, to 0.03 eV/Å unless a doubt says otherwise, by our optimiser, in which a learned potential only chooses the next point. Each energy is then a single point with a search for lower electronic states, magnetic ones included. The values in rev-vdW-DF2 and RPBE are such single points on r²SCAN+rVV10's structures, and not those methods' own minima or saddles. RPBE has no dispersion term, so can put a state that dispersion binds, as it does a large adsorbed molecule, far too high.", "search": "Paths were searched with the potential PET-MAD (PET-MAD-S 1.6, learned from r²SCAN without spin), with D3(BJ) added. From 6 choices of reacting atoms it relaxed 383 poses with the bonds half made, tried to climb from 12 of them to saddles, and drove the bonds from 40 other starts, and found 47 paths, repeats included. The choices were of these sorts: with F pulled along the terrace; with F pulled off the terrace. 6 of the lowest paths were then tried in DFT. Each saddle has a negative curvature in DFT, and was followed down on both sides. A lower path, or another reaction altogether, may exist. Beside those counts, a second search from 52 new starts, with another learned potential, offered DFT two further paths. A further search with the first potential set a terrace's F down all around the group, and pulled it in from 8 places where it came to rest. That gave no path, or none that looked clearly better, for DFT to follow. The path from those searches leaves out a move of over 1 Å on the terrace. So a learned potential tried 68 hops, turns and uptakes, in search of a whole route, with any minima that the terrace's symmetry or an exchange of like atoms relates taken as one. DFT sized 1 route, by a few steps of relaxation at new minima, and across the proposed modes of new saddles. The record gives the best that DFT then followed, with each saddle converged and followed down on both sides. ", "zero_point_terms": "They are harmonic, from the vibrations of 7 atoms at and around the reacting bonds, with all the others held.", "warnings": "The optimiser's points go through the program's interface for dynamics, which can warn of a trajectory's energy whenever the search jumps to an unrelated structure. A real change of electronic state at a given structure shows against its single point, and is then listed as a doubt."}, "known_errors": ["This sort of step hasn't been checked against measurements. In a related check of 14 measured bonds of H, O, Cl and I atoms to metals, r²SCAN+rVV10 overbound by a mean 12% (28% in the four with a halogen), where RPBE erred by 5%.", "In 25 such steps whose site and path were searched again, from other seeds and harder, the barrier moved by a mean 0.09 eV (16%). It fell by 0.1 to 0.2 eV in four, and rose by 0.1 to 0.5 eV in six. ", "Energies are electronic ones, extrapolated to no smearing, with no zero-point, thermal or entropy terms and no spin–orbit coupling. They hold for this slab and coverage, and the slab's size wasn't varied for this case.", "The adatom stands for one that a step edge, an ion or earlier etching has supplied, and the cost of making it isn't included. Real metals often etch through a thicker reacted layer, or as dimers and trimers, which weren't calculated."], "doubts": ["The leaving molecule has an open shell, for which semilocal DFT without spin–orbit coupling is less sure. That bears only on the energies to the gas."], "reacting_bonds": {"mechanism_searched": "The adatom binds one more F, which may also stay bound to the terrace. The path ends at the adsorbed NbOF, if that has a minimum, and the desorption is then given only as an energy.", "bonds_to_form": ["Nb65–F68"], "bonds_free_to_break_or_stay": ["Nb49–F68", "Nb52–F68", "Nb64–F68"]}, "outcome": "One saddle was found on the path. The step's largest rise is from the surface before the step to the products apart. At the path's end the new ligand is on 1 terrace atom.", "values": [{"quantity": "barrier", "definition": "The energy of the saddle less that of the surface before the step.", "eV": {"r²SCAN+rVV10": 0.4, "rev-vdW-DF2": 0.31, "RPBE": 0.22}, "agreement": "The slab's 2 methods with dispersion span 0.09 eV, or 23% of r²SCAN+rVV10's value.", "zero_point_term_to_add_eV": {"r²SCAN+rVV10": -0.02}}, {"quantity": "reverse barrier", "definition": "The energy of the saddle less that of the path's end.", "eV": {"r²SCAN+rVV10": 0.39, "rev-vdW-DF2": 0.41, "RPBE": 0.42}, "agreement": "The slab's 2 methods with dispersion span 0.02 eV, or 5% of r²SCAN+rVV10's value.", "zero_point_term_to_add_eV": {"r²SCAN+rVV10": -0.01}}, {"quantity": "largest rise", "definition": "Each method's own largest rise from one state to a later one, between the reactants and the products, among the states that it calculated. In r²SCAN+rVV10 it's from the surface before the step to the products apart.", "eV": {"r²SCAN+rVV10": 4.99, "rev-vdW-DF2": 4.75, "RPBE": 3.42}, "agreement": "The slab's 2 methods with dispersion span 0.24 eV, or 5% of r²SCAN+rVV10's value.", "zero_point_term_to_add_eV": {"r²SCAN+rVV10": -0.06}}, {"quantity": "reaction energy", "definition": "The energy of the products apart less that of the surface before the step. It's negative where the step releases energy. The surface after is the lowest of 4 relaxed forms.", "eV": {"r²SCAN+rVV10": 4.99, "rev-vdW-DF2": 4.65, "RPBE": 3.22}, "agreement": "The slab's 2 methods with dispersion agree on the sign, and span 0.34 eV, or 7% of r²SCAN+rVV10's value. RPBE, without dispersion, has the same sign as r²SCAN+rVV10.", "zero_point_term_to_add_eV": {"r²SCAN+rVV10": -0.06}}, {"quantity": "reaction energy before anything leaves", "definition": "The energy of the path's end less that of the surface before the step. The path's end may not be the adsorbed product's lowest form.", "eV": {"r²SCAN+rVV10": 0.01, "rev-vdW-DF2": -0.1, "RPBE": -0.2}, "agreement": "The slab's 2 methods with dispersion lie on both sides of zero, and span 0.11 eV.", "zero_point_term_to_add_eV": {"r²SCAN+rVV10": -0.01}}, {"quantity": "desorption energy of what leaves", "definition": "The energy of the products apart less that of the path's end. It includes the surface's relaxation afterwards, and no barrier to it was searched for. The path's end may not be the adsorbed product's lowest form.", "eV": {"r²SCAN+rVV10": 4.99, "rev-vdW-DF2": 4.75, "RPBE": 3.42}, "agreement": "The slab's 2 methods with dispersion agree on the sign, and span 0.24 eV, or 5% of r²SCAN+rVV10's value. RPBE, without dispersion, has the same sign as r²SCAN+rVV10.", "zero_point_term_to_add_eV": {"r²SCAN+rVV10": -0.05}}], "rate_constants": {"about": "log₁₀ of rates in s⁻¹ over one saddle at one site, by harmonic transition-state theory. Each takes its method's energies, and r²SCAN+rVV10's quantum vibrations of the atoms that the zero-point terms cover, with those under 50 cm⁻¹ raised to that. The spread is that of the methods with dispersion. It isn't the whole error, since tunnelling, other paths, anharmonic motion and the other atoms' entropy are left out. None is given where a barrier is too low for the theory, or from a molecule that the method binds by under 3kT. They haven't been checked against measurements, and aren't rates of growth or etching.", "tables": [{"of": "From the surface before the step over the saddle. The products lie above this saddle, so the whole step can be far slower.", "rates": [{"celsius": 25, "log10_per_second": {"r²SCAN+rVV10": 6.3, "rev-vdW-DF2": 7.8, "RPBE": 9.4}, "spread_in_decades": 1.5}, {"celsius": 250, "log10_per_second": {"r²SCAN+rVV10": 9.2, "rev-vdW-DF2": 10.0, "RPBE": 10.9}, "spread_in_decades": 0.8}, {"celsius": 600, "log10_per_second": {"r²SCAN+rVV10": 10.7, "rev-vdW-DF2": 11.2, "RPBE": 11.7}, "spread_in_decades": 0.5}]}, {"of": "Backwards from the path's end over the saddle.", "rates": [{"celsius": 25, "log10_per_second": {"r²SCAN+rVV10": 6.2, "rev-vdW-DF2": 5.9, "RPBE": 5.7}, "spread_in_decades": 0.3}, {"celsius": 250, "log10_per_second": {"r²SCAN+rVV10": 9.0, "rev-vdW-DF2": 8.8, "RPBE": 8.7}, "spread_in_decades": 0.2}, {"celsius": 600, "log10_per_second": {"r²SCAN+rVV10": 10.5, "rev-vdW-DF2": 10.4, "RPBE": 10.3}, "spread_in_decades": 0.1}]}]}, "notes": ["In the surface after the step the other adsorbed F atoms are in the lowest arrangement that was relaxed for this record, so the energies to the gas include their rearranging.", "A separate search found no form of the adsorbed product that lies more than 0.05 eV below the path's end in r²SCAN+rVV10."], "states": {"about": "All of these are r²SCAN+rVV10's, unless a key names another method. An atom's number is its place in the cell, and a bonded neighbour is any atom within about 1.3 times the sum of the covalent radii, which at a saddle can be a mere contact. Energies count from the surface before the step, with any arriving gas far away. An imaginary wavenumber is from DFT's curvature along a direction that the optimiser's model gave, so its size is a lower limit. Atoms' moments are Hirshfeld's. Where a molecule has no bound empty level, its LUMO is a state of its box. A d band's centre is taken from 10 eV below the Fermi level to 5 eV above. The dipole is the whole cell's, and is positive where its positive end is on top.", "in_order": [{"state": "the surface before the step", "is": "a minimum", "energy_eV": 0.0, "lengths_Å": {"Nb65–F68": 4.05, "Nb49–F68": 2.24, "Nb52–F68": 2.22, "Nb64–F68": 2.22}, "bonded_neighbours_Å": {"Nb49": "F72 2.20, F68 2.24, 10 Nb at 2.77 to 3.40", "Nb52": "F68 2.22, F67 2.26, 11 Nb at 2.74 to 3.60", "Nb64": "F71 2.17, F68 2.22, F75 2.26, 10 Nb at 2.83 to 3.31", "Nb65": "O66 1.98, Nb53 2.43, Nb56 2.68, Nb57 2.96, Nb52 3.60", "F68": "Nb64 2.22, Nb52 2.22, Nb49 2.24"}, "bader_charges_e": {"Nb49": 0.39, "Nb52": 0.45, "Nb64": 0.65, "Nb65": 0.45, "F68": -0.77}, "work_function_eV": 4.21, "d_band_centres_from_the_fermi_level_eV": {"Nb49": 0.74, "Nb52": 0.76, "Nb64": 0.65, "Nb65": 0.36}, "dipole_e_Å": 0.35}, {"state": "the path's start", "is": "a minimum", "energy_eV": 0.0, "lengths_Å": {"Nb65–F68": 4.05, "Nb49–F68": 2.24, "Nb52–F68": 2.22, "Nb64–F68": 2.22}}, {"state": "the saddle", "is": "a saddle", "energy_eV": 0.4, "lengths_Å": {"Nb65–F68": 2.94, "Nb49–F68": 2.19, "Nb52–F68": 2.18, "Nb64–F68": 3.14}, "angles_deg": {"Nb49–F68–Nb65": 95, "Nb52–F68–Nb65": 80, "Nb64–F68–Nb65": 143}, "imaginary_wavenumber_per_cm": 138, "bonded_neighbours_Å": {"Nb49": "F68 2.19, F72 2.22, 10 Nb at 2.78 to 3.36", "Nb52": "F68 2.18, F67 2.28, 11 Nb at 2.72 to 3.40", "Nb64": "F71 2.17, F75 2.23, 10 Nb at 2.79 to 3.30", "Nb65": "O66 2.01, Nb53 2.45, Nb56 2.58, Nb57 3.10, Nb52 3.34", "F68": "Nb52 2.18, Nb49 2.19"}, "bader_charges_e": {"Nb49": 0.46, "Nb52": 0.5, "Nb64": 0.47, "Nb65": 0.57, "F68": -0.79}, "work_function_eV": 4.27, "dipole_e_Å": 0.31}, {"state": "the path's end", "is": "a minimum", "energy_eV": 0.01, "lengths_Å": {"Nb65–F68": 2.04, "Nb49–F68": 3.27, "Nb52–F68": 2.23, "Nb64–F68": 4.03}, "bonded_neighbours_Å": {"Nb49": "F72 2.20, 10 Nb at 2.77 to 3.41", "Nb52": "F68 2.23, F67 2.28, 11 Nb at 2.75 to 3.44", "Nb64": "F71 2.18, F75 2.24, 10 Nb at 2.81 to 3.29", "Nb65": "O66 2.02, F68 2.04, Nb53 2.54, Nb56 2.57, Nb52 3.15, Nb57 3.21", "F68": "Nb65 2.04, Nb52 2.23"}, "bader_charges_e": {"Nb49": 0.21, "Nb52": 0.49, "Nb64": 0.42, "Nb65": 0.86, "F68": -0.76}, "work_function_eV": 4.34, "dipole_e_Å": 0.26}, {"state": "the surface after the step", "is": "a minimum", "bonded_neighbours_Å": {"Nb49": "F71 2.21, 10 Nb at 2.71 to 3.35", "Nb52": "F73 2.21, 10 Nb at 2.71 to 3.35", "Nb64": "F71 2.24, F73 2.26, 10 Nb at 2.71 to 3.35"}, "bader_charges_e": {"Nb49": 0.2, "Nb52": 0.2, "Nb64": 0.36}, "work_function_eV": 4.49, "dipole_e_Å": 0.15}, {"state": "the leaving gas", "is": "a molecule of NbOF", "lengths_Å": {"Nb65–F68": 1.89}, "bonded_neighbours_Å": {"Nb65": "O66 1.69, F68 1.89", "F68": "Nb65 1.89"}, "bader_charges_e": {"Nb65": 1.6, "F68": -0.69}, "moments_muB": {"molecule": 2.0, "Nb65": 2.0}, "homo_lumo_gap_eV": {"r²SCAN+rVV10": 1.49}}]}, "structures": {"about": "Positions in Å of the reacting groups and the atoms that hold them, with the vacuum along +z. The minima and saddles are r²SCAN+rVV10's. The slab is periodic in its plane, so two bonded atoms may be printed a cell apart.", "the path's start": "Nb49 3.79 5.30 12.99; Nb52 4.82 2.65 13.03; Nb53 6.55 5.49 12.76; Nb56 7.55 2.73 12.87; Nb57 9.37 5.46 12.99; Nb60 10.40 2.78 12.99; Nb64 1.91 2.70 13.00; Nb65 7.29 4.51 14.85; O66 9.01 3.71 14.29; F68 3.37 3.61 14.40", "the saddle": "Nb49 3.86 5.32 13.02; Nb52 4.80 2.67 13.04; Nb53 6.61 5.53 12.70; Nb56 7.52 2.72 12.84; Nb57 9.38 5.44 13.01; Nb60 10.37 2.79 13.01; Nb64 1.89 2.68 12.98; Nb65 7.09 4.36 14.79; O66 8.93 3.73 14.30; F68 4.18 3.95 14.70", "the path's end": "Nb49 3.81 5.33 12.94; Nb52 4.81 2.70 13.18; Nb53 6.58 5.54 12.73; Nb56 7.54 2.71 12.80; Nb57 9.37 5.42 13.01; Nb60 10.37 2.78 13.00; Nb64 1.93 2.69 12.98; Nb65 7.04 4.19 14.83; O66 8.92 3.71 14.29; F68 5.18 3.45 15.24"}, "run_times": ["search for an adatom's site with the learned potential PET-MAD and D3(BJ), 2 runs (75 atoms): 401 to 582 s each on 16 vCPUs (AMD EPYC).", "r²SCAN+rVV10 relaxation, with the learned potential PET-MAD choosing the steps, 8 runs (72 to 75 atoms): 225 to 638 s each on 16 vCPUs (AMD EPYC, AMD EPYC 9755, Intel Xeon 6975P-C).", "r²SCAN+rVV10 single point, with a search for lower electronic states, 8 runs (72 to 75 atoms): 1,125 to 2,103 s each on 16 vCPUs (AMD EPYC, AMD EPYC 9755, Intel Xeon 6975P-C).", "r²SCAN+rVV10 relaxations of a molecule in the DFT code, from several shapes and spins (3 atoms): 959 s on 8 vCPUs (AMD EPYC).", "starts for a second search with the learned potential PET-MAD and D3(BJ), 2 runs (75 atoms): 186 to 208 s each on 8 vCPUs (AMD EPYC, Intel Xeon).", "searches for saddles and their ends with a learned potential, and not DFT, 7 runs (75 atoms): 3 to 48 s each on one shared H100.", "single points on a second search's paths with the learned potential PET-MAD and D3(BJ), 2 runs (75 atoms): 35 to 48 s each on 4 vCPUs (AMD EPYC, Intel Xeon).", "search for the step's paths with the learned potential PET-MAD and D3(BJ), 2 runs (75 atoms): 1,033 to 1,101 s each on 16 vCPUs (AMD EPYC).", "r²SCAN+rVV10 relaxation, with the learned potential PET-MAD choosing the steps, 7 runs (72 to 75 atoms): 512 to 1,619 s each on 32 vCPUs (AMD EPYC, AMD EPYC 9755, Intel Xeon).", "r²SCAN+rVV10 single point, with a search for lower electronic states, 11 runs (72 to 75 atoms): 281 to 1,409 s each on 32 vCPUs (AMD EPYC, AMD EPYC 9755, Intel Xeon).", "r²SCAN+rVV10 search for saddles and their ends in the DFT code, with the learned potential PET-MAD choosing the steps, 2 runs (75 atoms): 4,272 to 4,659 s each on 32 vCPUs (AMD EPYC, AMD EPYC 9755).", "relaxations with the learned potential PET-MAD and D3(BJ) (72 atoms): 464 s on 8 vCPUs (AMD EPYC).", "r²SCAN+rVV10 relaxation of a molecule in the DFT code, with the learned potential PET-MAD choosing the steps, 2 runs (3 atoms): 108 to 122 s each on 8 vCPUs (AMD EPYC, Intel Xeon).", "r²SCAN+rVV10 single point of a molecule in the DFT code, with a search for lower electronic states, 2 runs (3 atoms): 89 to 99 s each on 8 vCPUs (AMD EPYC, Intel Xeon).", "rev-vdW-DF2 single point of a molecule in the DFT code, with a search for lower electronic states (3 atoms): 49 s on 8 vCPUs (AMD EPYC).", "RPBE single point of a molecule in the DFT code, with a search for lower electronic states (3 atoms): 31 s on 8 vCPUs (AMD EPYC).", "rev-vdW-DF2 single point, with a search for lower electronic states, 2 runs (75 atoms): 601 to 853 s each on 16 vCPUs (AMD EPYC 9755).", "RPBE single point, with a search for lower electronic states, 2 runs (75 atoms): 703 to 937 s each on 16 vCPUs (AMD EPYC 9755).", "rev-vdW-DF2 single points on 3 structures in the DFT code, with a search for lower electronic states (75 atoms): 1,101 s on 32 vCPUs (AMD EPYC 9755).", "RPBE single points on 3 structures in the DFT code, with a search for lower electronic states (75 atoms): 1,002 s on 32 vCPUs (AMD EPYC 9755).", "r²SCAN+rVV10 force constants by finite differences in the DFT code, 6 runs (72 to 75 atoms): 1,223 to 3,737 s each on 16 vCPUs (AMD EPYC, AMD EPYC 9755, Intel Xeon 6975P-C).", "r²SCAN+rVV10 force constants by finite differences in the DFT code (3 atoms): 212 s on 8 vCPUs (AMD EPYC).", "r²SCAN+rVV10 force constants by finite differences in the DFT code (75 atoms): 2,663 s on 32 vCPUs (Intel Xeon).", "search for paths from an adatom's other sides with the learned potential PET-MAD and D3(BJ) (75 atoms): 1,272 s on 16 vCPUs (AMD EPYC).", "relaxations with a learned potential, and not DFT (75 atoms): 1 s on one shared H100.", "r²SCAN+rVV10 rough relaxation of a proposed saddle across its mode in the DFT code, with the learned potential PET-MAD choosing the steps (75 atoms): 730 s on 32 vCPUs (AMD EPYC 9755).", "rev-vdW-DF2 single points on 3 structures in the DFT code, with a search for lower electronic states (75 atoms): 1,828 s on 16 vCPUs (AMD EPYC 9755).", "RPBE single points on 3 structures in the DFT code, with a search for lower electronic states (75 atoms): 2,357 s on 16 vCPUs (AMD EPYC 9755)."]}